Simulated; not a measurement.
{"formula": "Ca3MoO6", "space_group": "C2/m", "property": "large polarons", "method": {"name": "r²SCAN, by Fröhlich's model and Feynman's solution of it, from the band masses, the Born charges and the vibrations at Γ", "program": "dft", "known_error": "In our tests on six simple semiconductors and halides, the electrons' coupling lay within 20% of the value that follows from measurements in five (listed by Devreese, arXiv:cond-mat/0004497) and was half of it in CuCl (whose measured phonon we took from memory), and holes, edges of d or f bands and compounds of Pb, Bi or Po weren't tested."}, "notes": ["The remaining notes are on the crystal's structure and ground state.", "The gap in r²SCAN is typically 20 to 30% too narrow, by our tests."], "caution": "Some of these results are doubtful; see the notes after them.", "structure": {"cell": {"a": 9.689, "b": 5.7, "c": 5.658, "beta": 123.59}, "sites": [["Ca", "2a", 0, 0, 0], ["Ca", "4i", 0.2466, 0, 0.7164], ["Mo", "2d", 0, 0.5, 0.5], ["O", "4i", 0.2816, 0, 0.1576], ["O", "8j", 0.0704, 0.2651, 0.3455]], "relaxed_in": "r²SCAN", "starting_structure": "a calculated one from the Alexandria database"}, "values": {"electron_frohlich_coupling": null, "electron_polaron_binding_meV": null, "electron_polaron_mass_m_e": null, "hole_frohlich_coupling": null, "hole_polaron_binding_meV": null, "hole_polaron_mass_m_e": null, "mean_longitudinal_polar_phonon_meV": null}, "ground_state": {"method": "r²SCAN", "program": "dft", "energy_above_hull_meV_per_atom": 44, "magnetic_order": "none"}, "notes_on_the_results": {"notes": ["A vibration at Γ is imaginary, at 51i cm⁻¹, so the crystal would distort. That vibration's kinetic energy is 66% O and 32% Ca. The model can't be solved with that vibration. ε∞, which doesn't depend on the vibrations, is 4.39.", "The remaining notes are on the crystal's structure and ground state.", "The crystal lies 44 meV per atom above another structure of this formula, one from Alexandria in space group R-3."]}, "run_times": {"this_property": ["r²SCAN DFPT Γ-point phonons, permittivity and Born charges with their ground state (10 atoms, 5×5×5 k-mesh, further k-points of its own for the field's response): 23 s on 16 vCPUs (Intel Xeon).", "r²SCAN single point with band energies, 8 runs (10 atoms, 4×4×4 k-mesh): from 4 s (bands at 5 k-points) to 7 s (bands at 105 k-points) on 4 vCPUs (Intel Xeon), summing to 41 s.", "r²SCAN single point with band energies (10 atoms, 4×4×4 k-mesh, bands at 393 k-points): 8 s on 16 vCPUs (Intel Xeon).", "Together these used 11 vCPU-minutes."]}}